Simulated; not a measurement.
{"formula": "YAgW2O8", "space_group": "P2/c", "property": "Bader charges", "method": {"name": "r²SCAN, with Bader's analysis of the density", "program": "our DFT code", "known_error": "In our tests on over 100 crystals, our DFT code's and VASP's mean charges of an element differed by 0.01 e in the median, and by about 0.3 e at most, in perchlorates, where our DFT code's match a calculation with all the electrons."}, "notes": ["Sites are numbered by element in the order of the structure's list, and are given only where an element's atoms differ by 0.05 e or more.", "A Bader charge is not an oxidation state: in a salt it's usually smaller, and in an alloy it also counts how the atoms share the space.", "Our own script averages the atoms' charges, and gives any maximum of the density on a bond between two like atoms of a non-metal or metalloid to those atoms.", "The values leave out spin–orbit coupling.", "The remaining notes are on the crystal's structure and ground state.", "r²SCAN puts Cu's and Ag's filled d levels too high, so such a compound's gap is typically 0.8 to 1.5 eV too narrow, and can close."], "values": {"mean_charges_e": {"Ag": 0.79, "Y": 2.34, "W": 3.07, "O": -1.16}, "charges_of_unlike_sites_e": {"O1": -1.26, "O2": -1.08, "O3": -1.11, "O4": -1.19}, "mean_basin_volumes_Å3": {"Ag": 16.8, "Y": 12.3, "W": 9.2, "O": 13.2}}, "structure": {"cell": {"a": 5.175, "b": 5.803, "c": 11.096, "beta": 113.39}, "sites": [["Ag", "2e", 0, 0.2076, 0.25], ["Y", "2f", 0.5, 0.7809, 0.25], ["W", "4g", 0.2597, 0.3188, 0.0094], ["O", "4g", 0.1349, 0.3917, 0.5932], ["O", "4g", 0.2492, 0.1105, 0.1241], ["O", "4g", 0.2879, 0.1309, 0.8873], ["O", "4g", 0.3814, 0.432, 0.3862]], "relaxed_in": "r²SCAN", "starting_structure": "a calculated one from the Materials Project"}, "ground_state": {"method": "r²SCAN", "program": "our DFT code", "energy_above_hull_meV_per_atom": 24, "magnetic_order": "none"}, "notes_on_the_results": {"notes": ["The remaining notes are on the crystal's structure and ground state.", "The crystal lies 24 meV per atom above another structure of this formula, one from the Materials Project in space group C2/m."]}, "run_times": {"this_property": ["Our DFT code, r²SCAN single point with Bader charges (24 atoms, 140 k-points): 19 s on 16 vCPUs (AMD EPYC)."]}}